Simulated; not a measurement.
{"formula": "Cs3BiBr6", "space_group": "P4_2/m", "property": "band gap", "method": {"name": "HSE06, without phonons or spin–orbit coupling, but for the values that name the coupling", "program": "dft", "known_error": "In our tests on 56 compounds of Tl, Pb or Bi, HSE06 without spin–orbit coupling missed the measured gap by 0.5 eV on average, and was usually too wide."}, "notes": ["The change that spin–orbit coupling makes to the gap is from HSE06 made self-consistent with it.", "In our tests on 16 gaps under 4 eV, HSE06 with the coupling was 0.2 eV narrower than measured on average, and it can be 1 eV narrower in an ionic crystal."], "structure": {"cell": {"a": 9.798, "c": 8}, "sites": [["Cs", "2a", 0, 0, 0], ["Cs", "4j", 0.4078, 0.2344, 0], ["Bi", "2c", 0, 0.5, 0], ["Br", "4j", 0.2804, 0.5782, 0], ["Br", "8k", 0.068, 0.3024, 0.2514]], "relaxed_in": "r²SCAN+rVV10", "starting_structure": "a calculated one from the Open Quantum Materials Database"}, "values": {"band_gap_eV": 4.23, "gap_type": "indirect", "valence_top_at": "R", "conduction_bottom_at": "M", "least_direct_gap_eV": 4.35, "least_direct_gap_at": "M", "band_gap_with_spin_orbit_eV": 3.22, "least_direct_gap_with_spin_orbit_eV": 3.3}, "ground_state": {"method": "r²SCAN+rVV10", "program": "dft", "energy_above_hull_meV_per_atom": 0, "band_gap_eV": 3.78, "band_gap_with_spin_orbit_eV": 2.79, "magnetic_order": "none"}, "run_times": {"this_property": ["HSE06 single point with band energies, 2 runs (20 atoms, 8 k-points): 15 s (bands at 1 k-point) and 19 s (bands at 3 k-points) on 32 vCPUs (Intel Xeon).", "HSE06+SOC single point with band energies (20 atoms, 8 k-points, bands at 1 k-point): 87 s on 32 vCPUs (Intel Xeon).", "Together these used 65 vCPU-minutes."]}}